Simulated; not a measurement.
{"formula": "MgVO3", "space_group": "Pnma", "property": "relaxed structure and formation energy", "method": {"name": "r²SCAN+U (U = 1 eV on V)", "program": "dft", "known_error": "On oxides and halides with a U in our tests, it missed measured formation enthalpies by 0.03 eV per atom and volumes by 1% on average. Its competing phases and elements may have used any of our builds. Put on one zero, their energies agreed within 0.13 meV per atom in nine of ten, but about one magnetic run in fifty ended in another state."}, "notes": ["A learned potential took the relaxation's first steps, and DFT finished it. No distortion of lower symmetry was looked for, except any that an order of spins or orbitals brings, so the crystal may be unstable against one.", "The hull is built from a list of measured and predicted phases of these elements, in the same method. Most of those were relaxed by a learned potential and then loosely by DFT, which in a few left the potential's cell as it was.", "The energies of the metals with a U, and of O₂, F₂ and Cl₂, each have a shift that is fitted to measured formation enthalpies.", "A label such as O1 counts that element's sites, in the structure's order.", "The formation energy is relative to hcp Mg, V's fitted energy and O₂'s fitted energy.", "In our tests on six oxides and oxyhalides of Ti or V with one d electron, the gap in r²SCAN with a U was 0.1 to 0.7 eV too narrow in three, but about 0.8 too wide in the three whose measured gaps are only 0.1 to 0.2 eV.", "r²SCAN+U can choose the wrong magnetic order, or give one to a crystal that really has none.", "A U can give moments to a compound with one d electron that really has none, as it does the metal SrVO₃, and VO₂, whose ions really pair."], "caution": "Some of these results are doubtful; see the notes after them.", "values": {"formation_energy_eV_per_atom": -2.67, "energy_above_hull_meV_per_atom": 79, "band_gap_eV": 0.54, "gap_is_direct": false, "least_direct_gap_eV": 0.72, "density_g_per_cm3": 4.3, "volume_Å3_per_atom": 9.53, "magnetic_order": "antiferromagnetic", "kind_of_order_is_decided_in_this_method": true, "net_moment_μB_per_formula_unit": 0.0, "dimensions_of_bonding": 3, "is_polar": false, "nearest_neighbours_Å": {"V–O": 1.85, "Mg–O": 2.02}, "neighbours": {"Mg": "8 O (4 at 2.02 to 2.09 and 4 at 2.45 to 2.60 Å)", "V": "6 O (2 at 1.85, 2 at 1.97 and 2 at 1.98 Å) [VO₆ octahedron]", "O1": "2 V at 1.97 Å and 2 Mg at 2.02 and 2.09 Å", "O2": "2 V at 1.85 and 1.98 Å and 3 Mg (1 at 2.08, 1 at 2.45 and 1 at 2.60 Å)"}, "shortest_distances_of_other_pairs_Å": {"Mg–V": 2.94, "Mg–Mg": 3.53, "V–V": 3.59}, "lowest_mixture_of_other_formulas": [{"formula": "Mg3V2O8", "space_group": "Cmce", "share_of_atoms": 0.65, "formation_energy_eV_per_atom": -2.774, "structure_is_from": "the Materials Project"}, {"formula": "MgV2O4", "space_group": "I4_1/a", "share_of_atoms": 0.35, "formation_energy_eV_per_atom": -2.7, "structure_is_from": "the Materials Project"}], "energy_above_that_mixture_meV_per_atom": 78}, "measured": ["Measured on MgVO3 (Cmmm): volume 13.88 Å³/atom (diffraction)."], "structure": {"cell": {"a": 5.155, "b": 7.388, "c": 5.002}, "sites": [["Mg", "4c", 0.0567, 0.25, 0.4918], ["V", "4a", 0, 0, 0], ["O", "4c", 0.4417, 0.25, 0.6224], ["O", "8d", 0.1979, 0.5642, 0.6754]], "relaxed_in": "r²SCAN+U (U = 1 eV on V)", "before_relaxation": {"source": "a calculated one from the Alexandria database", "space_group": "Pnma", "cell": {"a": 5.225, "b": 7.501, "c": 5.089}, "sites": [["Mg", "4c", 0.0532, 0.25, 0.4938], ["V", "4a", 0, 0, 0], ["O", "4c", 0.4378, 0.25, 0.6234], ["O", "8d", 0.1955, 0.5645, 0.6751]]}}, "notes_on_the_results": {"notes": ["Through its 8 O, Mg shares faces with 2 V, edges with 4 Mg and 4 V, and corners with 6 Mg and 2 V. Through its 6 O, V shares faces with 2 Mg, edges with 4 Mg, and corners with 2 Mg and 6 V (V–O–V 139 to 140°).", "The crystal lies 79 meV per atom above another structure of this formula, one from the Materials Project in space group Cmcm. That structure has a formation energy of −2.749 eV per atom and 13.9 Å³ per atom, and is listed with 10 atoms in its primitive cell. On its own mesh of k-points, that structure's gap is 2.4 eV in r²SCAN+U (a full calculation may find another magnetic order, and a gap that differs by about 1 eV).", "Occupations of the d shells' natural orbitals, out of 1 for each spin, with U = 1 eV on V: V, majority 0.96, 0.36, 0.29, 0.28, 0.20 and minority 0.32, 0.28, 0.19, 0.17, 0.12.", "The electrons with a U may settle in several states, and this is the lowest that a search found in this cell.", "The band gap is indirect, from a point near k = (0.47, 0.21, 0) to Γ. The least direct gap lies at the zone-boundary point k = (0, 0.5, 0). Here k is in the reciprocal axes of the conventional cell."]}, "run_times": {"relaxation_and_ground_state": ["The learned potential PET-OMat, first guess at the structure, which DFT may not use (20 atoms): 13 s on 4 vCPUs (AMD EPYC).", "r²SCAN+U single point, 9 runs (20 atoms): from 10 s (96 k-points, light settings) to 27 s (75 k-points, spin-polarised) on 4 vCPUs (AMD EPYC), summing to 2.7 min.", "r²SCAN+U single point, 19 runs (spin-polarised): from 10 s (20 atoms, 96 k-points, light settings) to 25 s (40 atoms, 48 k-points, light settings) on 16 vCPUs (AMD EPYC), summing to 5.6 min.", "r²SCAN+U search for the lowest filling of the orbitals, 2 runs (20 atoms, 18 k-points, spin-polarised, light settings): 16 s to 2.6 min each on 4 vCPUs (AMD EPYC).", "r²SCAN+U relaxation, 2 runs (20 atoms, 96 k-points, spin-polarised): 21 s (7 steps) and 22 s (6 steps) on 16 vCPUs (AMD EPYC).", "r²SCAN+U single point with band energies, 3 runs (20 atoms, 192 k-points, spin-polarised): from 17 s (bands at 11 k-points) to 33 s (bands at 176 k-points) on 16 vCPUs (AMD EPYC), summing to 68 s.", "Together these used 2.4 vCPU-hours."]}}